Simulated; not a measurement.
{"formula": "Zr2FeRu5B2", "space_group": "P4/mbm", "property": "relaxed structure and formation energy", "method": {"name": "r²SCAN", "program": "dft", "known_error": "On magnetic metals in our tests, it missed measured formation enthalpies by 0.08 eV per atom and volumes by 2% on average. Its competing phases and elements may have used any of our builds. Put on one zero, their energies agreed within 0.13 meV per atom in nine of ten, but about one magnetic run in fifty ended in another state."}, "notes": ["A learned potential took the relaxation's first steps, and DFT finished it. No distortion of lower symmetry was looked for, except any that an order of spins or orbitals brings, so the crystal may be unstable against one.", "The hull is built from a list of measured and predicted phases of these elements, in the same method. Most of those were relaxed by a learned potential and then loosely by DFT, which in a few left the potential's cell as it was.", "In our tests the cohesive energies of 22 transition metals missed by 0.4 eV per atom on average, and a compound carries its elements' errors in proportion.", "The states at the Fermi level are averaged over about 0.1 eV.", "A label such as Ru1 counts that element's sites, in the structure's order.", "Our list of phases has no other structure of this formula, so none was compared.", "The relaxed crystal is itself among the listed phases, one from the Materials Project.", "r²SCAN puts the magnetic metals Cr, Fe and Co too low in energy beside many of their compounds, so one that has been made can seem unstable, most of all where that element is among its competing phases. In our tests, the formation energies of CoSb, Co₂P, Zr₂Co, HfCo₂, FeGe, FeSi and Cr₃Si lay about 0.1 to 0.2 eV per atom above measured ones, but those of Pt's alloys with Cr or Fe (CrPt₃, FePt, FePt₃ and Fe₃Pt) lay about as far below.", "r²SCAN can give a metal moments that are too large, or that the real one lacks, and can choose the wrong order."], "values": {"formation_energy_eV_per_atom": -0.576, "energy_above_hull_meV_per_atom": 0, "cohesive_energy_eV_per_atom": 6.57, "band_gap_eV": 0.0, "states_at_fermi_level_per_eV_per_atom": 0.43, "unenhanced_sommerfeld_coefficient_mJ_per_K2_per_mol_of_atoms": 1.01, "density_g_per_cm3": 9.62, "volume_Å3_per_atom": 13.21, "magnetic_order": "antiferromagnetic", "kind_of_order_is_decided_in_this_method": true, "net_moment_μB_per_formula_unit": 0.0, "dimensions_of_bonding": 3, "is_polar": false, "nearest_neighbours_Å": {"Ru–B": 2.2, "Fe–Ru": 2.59, "Zr–B": 2.63}, "neighbours": {"Zr": "3 B (1 at 2.63 and 2 at 2.82 Å), 10 Ru (2 at 2.77, 4 at 2.83 and 4 at 2.94 Å) and 2 Zr at 3.06 Å", "Fe": "8 Ru at 2.59 Å [cube]", "Ru1": "4 B at 2.24 Å, 6 Ru (4 at 2.74 and 2 at 3.06 Å) and 4 Zr at 2.77 Å", "Ru2": "2 B at 2.20 Å (88° apart), 2 Fe at 2.59 Å, 6 Ru at 2.74 to 3.06 Å and 4 Zr (2 at 2.83 and 2 at 2.94 Å)", "B": "6 Ru (4 at 2.20 and 2 at 2.24 Å) and 3 Zr (1 at 2.63 and 2 at 2.82 Å)"}, "shortest_distances_of_other_pairs_Å": {"Fe–Fe": 3.06, "Zr–Fe": 3.43}, "lowest_mixture_of_other_formulas": [{"formula": "Zr3Ru5B2", "space_group": "P4/mbm", "share_of_atoms": 0.5, "formation_energy_eV_per_atom": -0.678, "structure_is_from": "Alexandria"}, {"formula": "Zr2Ru5B4", "space_group": "Pbam", "share_of_atoms": 0.275, "formation_energy_eV_per_atom": -0.605, "structure_is_by_analogy": true}, {"formula": "Ru", "share_of_atoms": 0.125}, {"formula": "Fe", "share_of_atoms": 0.1}], "energy_above_that_mixture_meV_per_atom": -71}, "structure": {"cell": {"a": 9.285, "c": 3.065}, "sites": [["Zr", "4g", 0.1756, 0.6756, 0], ["Fe", "2a", 0, 0, 0], ["Ru", "2c", 0, 0.5, 0.5], ["Ru", "8j", 0.0706, 0.214, 0.5], ["B", "4g", 0.3757, 0.8757, 0]], "relaxed_in": "r²SCAN", "before_relaxation": {"source": "a calculated one from the Materials Project", "space_group": "P4/mbm", "cell": {"a": 9.356, "c": 3.078}, "sites": [["Zr", "4g", 0.1755, 0.6755, 0], ["Fe", "2a", 0, 0, 0], ["Ru", "2c", 0, 0.5, 0.5], ["Ru", "8j", 0.0702, 0.2135, 0.5], ["B", "4g", 0.3757, 0.8757, 0]]}}, "notes_on_the_results": {"notes": ["The formation energy is relative to ω-Zr (lower in r²SCAN than its usual form), ferromagnetic bcc Fe, hcp Ru and α-rhombohedral B."]}, "run_times": {"relaxation_and_ground_state": ["The learned potential PET-OMat, first guess at the structure, which DFT may not use (20 atoms): 7 s on 4 vCPUs (Intel Xeon).", "r²SCAN single point, 2 runs (20 atoms): 10 s (162 k-points, light settings) and 17 s (32 k-points, spin-polarised) on 4 vCPUs (AMD EPYC).", "r²SCAN single point, 14 runs (spin-polarised): from 9 s (20 atoms, 224 k-points, light settings) to 93 s (40 atoms, 162 k-points, light settings) on 16 vCPUs (AMD EPYC), summing to 7.6 min.", "r²SCAN relaxation, 2 runs (20 atoms, 144 k-points, spin-polarised): 22 s (4 steps) and 24 s (5 steps) on 16 vCPUs (AMD EPYC).", "r²SCAN single point with band energies (20 atoms, 324 k-points, bands at 132 k-points, spin-polarised): 42 s on 16 vCPUs (AMD EPYC).", "Together these used 2.5 vCPU-hours."]}}